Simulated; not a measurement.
{"formula": "YIn", "space_group": "Pm-3m", "property": "electron–phonon coupling and superconductivity", "method": {"name": "Harmonic phonons and their coupling to the electrons by linear response in r²SCAN, without spin–orbit coupling, and then the isotropic Eliashberg equations, with an assumed μ* of 0.13, the conventional value (arXiv:cond-mat/9604124), which we take at the phonons' root mean square energy", "program": "dft", "known_error": "In our tests on 39 superconductors it gave 0.3 to 5.5 times the measured transition temperature, and typically 1.3 times, on 20 its λ was typically 1.5 times the value inferred from experiment, and a few metals that hardly superconduct, or don't, got transitions of up to 12 K."}, "notes": ["The mesh of phonons stands for a supercell 16 Å wide. The electrons' smearing of 0.4 eV, with which the phonons were calculated, can hide a weak charge-density wave. For the sums over the Fermi surface, the phonons and their coupling were interpolated onto a much denser mesh.", "A transition temperature of zero means that none was found down to 0.1 K.", "The remaining notes are on the crystal's structure and ground state.", "A real form can lie above another if it is made at high pressure or temperature. DFT can also misrank two forms, as r²SCAN puts rutile above anatase, and hcp Co above bcc."], "values": {"electron_phonon_coupling_lambda": 0.26, "lambda_by_the_element_that_moves": {"Y": 0.12, "In": 0.15}, "three_lowest_branches_share_of_lambda_percent": 68, "most_strongly_coupled_share_of_the_zone_that_gives_half_of_lambda_percent": 34, "superconducting_temperature_K": 0.0, "superconducting_temperature_at_other_mu_star_K": {"0.10": 0, "0.16": 0}, "superconducting_temperature_anisotropic_K": 0.0, "sommerfeld_coefficient_with_phonon_enhancement_mJ_per_K2_per_mol_of_formula_units": 2.7, "states_of_both_spins_at_fermi_level_per_eV_per_atom": 0.45, "plasma_energy_eV": 3.7, "root_mean_square_fermi_speed_1e6_m_per_s": 0.56, "coupling_weighted_logarithmic_mean_phonon_energy_meV": 9.5, "coupling_weighted_root_mean_square_phonon_energy_meV": 12, "lambda_times_mean_square_phonon_energy_meV2": 39, "phonon_energy_below_which_half_of_lambda_lies_meV": 9.8, "highest_phonon_energy_meV": 23}, "structure": {"cell": {"a": 3.754}, "sites": [["Y", "1a", 0, 0, 0], ["In", "1b", 0.5, 0.5, 0.5]], "relaxed_in": "r²SCAN", "starting_structure": "a measured one from the Crystallography Open Database"}, "ground_state": {"method": "r²SCAN", "program": "dft", "energy_above_hull_meV_per_atom": 17, "magnetic_order": "none"}, "notes_on_the_results": {"notes": ["With an eighth of the points on the mesh for the Fermi surface, λ comes out 3% higher. The full mesh's density of states is within 3% of the converged one. The phonons' own mesh wasn't refined. At q = (0.5, 0, 0) and q = (0.5, 0.5, 0) in the reciprocal axes of the cell that is given, where a distortion would double the primitive cell, the phonons are merely interpolated, so an instability there could be missed.", "The remaining notes are on the crystal's structure and ground state.", "The crystal lies 17 meV per atom above another structure of this formula, one built by analogy with a form of YAl, in space group Cmcm."]}, "run_times": {"this_property": ["r²SCAN single point (2 atoms, 256 k-points): 4 s on 4 vCPUs (AMD EPYC).", "r²SCAN relaxation, 2 runs (2 atoms, 3 steps): 7 s (13×13×13 k-mesh) and 8 s (4,000 k-points) on 4 vCPUs (AMD EPYC).", "r²SCAN DFPT electron–phonon coupling with its ground state, Boltzmann resistivity and Eliashberg equations (2 atoms, 1,458 k-points, 54-point q-mesh, 21,296-point fine k- and q-mesh): 2.8 min on 16 vCPUs (AMD EPYC).", "Together these used 47 vCPU-minutes."]}}